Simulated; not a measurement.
{"series": "On amorphous HfO₂ with 6.7 F per nm², one Hf atom takes 1 of an anionic ligand in exchange for the surface's halide", "what_changes": "the ligand", "about": "These values are gathered from the members' own records, and the series may have further members that aren't given here. A pair of members is compared in the methods that have both. The methods disagree on it if two put it in opposite orders, each by more than any stated margin, and it's otherwise too close to tell if one is within that margin. Signs are counted likewise. A percentage is null where the mean size is within the margin. Agreement between methods doesn't show that they're right.", "quantities": [{"quantity": "the energy to take up the last ligand from its acid, in eV", "methods_and_checks": ["A model of a step in thermal atomic layer etching. Materials and reagents are varied systematically, so this pair needn't be a known or workable etch. Each value is the energy of its equation's right side less the left, so a large positive one is a very unfavourable step. What isn't in square brackets is a gas. Each gas is the one written molecule, though some would condense or form dimers, as those of Al and Ga do strongly. Plane-wave PAW DFT, with no zero-point terms. Learned potentials proposed the structures, r²SCAN+rVV10 converged them, and any other method is a single point on those. RPBE has no dispersion term, so can put a state that dispersion binds, as it does a large adsorbed molecule, far too high. This sort missed our check against the temperatures at which chlorosilanes and TiCl₄ begin to etch fluoride powders, which tests only an order. Over 17 cases, the energy of an atom's whole removal from one flat face in r²SCAN+rVV10 put 28 of 38 like pairs (74%) in the measured order, where the mark was 75% and chance gives 50%. Those cases rest on seven slabs, and no other ligand or sort of surface was tested. With two or more ligands on the atom, one search alone can miss a far lower form. "], "members": [{"member": "Br", "note": "[surface] + HBr → [Hf with 1 Br] + HF. It starts from a rebuilt surface, 0.21 eV below the prepared one in r²SCAN+rVV10, in which the Hf atom has 5 F and 1 O as neighbours. An O and an F beside that atom have traded sites. The whole face can rebuild to a lower form. Its own record lists a doubt.", "r²SCAN+rVV10": 0.17, "HSE06-D3(BJ)": -0.06, "rev-vdW-DF2": 0.16, "RPBE": 0.26, "ωB97M-V": 0.15}, {"member": "CH₃", "note": "[surface] + CH₄ → [Hf with 1 CH₃] + HF. It starts from a rebuilt surface, 0.21 eV below the prepared one in r²SCAN+rVV10, in which the Hf atom has 5 F and 1 O as neighbours. An O and an F beside that atom have traded sites. The whole face can rebuild to a lower form. Its own record lists a doubt.", "r²SCAN+rVV10": 2.39, "HSE06-D3(BJ)": 2.24, "rev-vdW-DF2": 2.32, "RPBE": 2.36, "ωB97M-V": 2.3}, {"member": "Cl", "note": "[surface] + HCl → [Hf with 1 Cl] + HF. It starts from a rebuilt surface, 0.21 eV below the prepared one in r²SCAN+rVV10, in which the Hf atom has 5 F and 1 O as neighbours. An O and an F beside that atom have traded sites. The whole face can rebuild to a lower form. Its own record lists a doubt.", "r²SCAN+rVV10": 0.2, "HSE06-D3(BJ)": 0.03, "rev-vdW-DF2": 0.18, "RPBE": 0.27, "ωB97M-V": 0.18}, {"member": "C₂H₅", "note": "[surface] + C₂H₆ → [Hf with 1 C₂H₅] + HF. It starts from a rebuilt surface, 0.21 eV below the prepared one in r²SCAN+rVV10, in which the Hf atom has 5 F and 1 O as neighbours. An O and an F beside that atom have traded sites. The whole face can rebuild to a lower form. Its own record lists a doubt.", "r²SCAN+rVV10": 2.41, "HSE06-D3(BJ)": 2.26, "rev-vdW-DF2": 2.35, "RPBE": 2.48, "ωB97M-V": 2.34}, {"member": "H", "note": "[surface] + H₂ → [Hf with 1 H] + HF. It starts from a rebuilt surface, 0.21 eV below the prepared one in r²SCAN+rVV10, in which the Hf atom has 5 F and 1 O as neighbours. An O and an F beside that atom have traded sites. With 1 H, 1 H lies under the surface, and no way there was calculated. So that state's energy isn't that of binding on top. The whole face can rebuild to a lower form. Its own record lists a doubt.", "r²SCAN+rVV10": 2.23, "HSE06-D3(BJ)": 1.91, "rev-vdW-DF2": 2.04, "RPBE": 1.73, "ωB97M-V": 2.13}, {"member": "HCOO", "note": "[surface] + HCOOH → [Hf with 1 HCOO] + HF. It starts from a rebuilt surface, 0.21 eV below the prepared one in r²SCAN+rVV10, in which the Hf atom has 5 F and 1 O as neighbours. An O and an F beside that atom have traded sites. With 1 HCOO, 1 of the surface's own O has changed site. That state's energy includes this, on which the methods can differ much. The whole face can rebuild to a lower form. Its own record lists a doubt.", "r²SCAN+rVV10": -0.21, "HSE06-D3(BJ)": -0.07, "rev-vdW-DF2": 0.03, "ωB97M-V": -0.35}, {"member": "I", "note": "[surface] + HI → [Hf with 1 I] + HF. It starts from a rebuilt surface, 0.21 eV below the prepared one in r²SCAN+rVV10, in which the Hf atom has 5 F and 1 O as neighbours. An O and an F beside that atom have traded sites. The whole face can rebuild to a lower form. Its own record lists a doubt.", "r²SCAN+rVV10": 0.29, "HSE06-D3(BJ)": -0.03, "rev-vdW-DF2": 0.28, "RPBE": 0.39, "ωB97M-V": 0.26}, {"member": "Me₂amd", "note": "[surface] + H(Me₂amd) → [Hf with 1 Me₂amd] + HF. It starts from a rebuilt surface, 0.21 eV below the prepared one in r²SCAN+rVV10, in which the Hf atom has 5 F and 1 O as neighbours. An O and an F beside that atom have traded sites. Me₂amd is N,N'-dimethylacetamidinate. The whole face can rebuild to a lower form. Its own record lists a doubt.", "r²SCAN+rVV10": -0.09, "HSE06-D3(BJ)": -0.18, "rev-vdW-DF2": 0.01, "RPBE": 0.99, "ωB97M-V": -0.19}, {"member": "NMe₂", "note": "[surface] + HNMe₂ → [Hf with 1 NMe₂] + HF. It starts from a rebuilt surface, 0.21 eV below the prepared one in r²SCAN+rVV10, in which the Hf atom has 5 F and 1 O as neighbours. An O and an F beside that atom have traded sites. NMe₂ is dimethylamide. The whole face can rebuild to a lower form. Its own record lists a doubt.", "r²SCAN+rVV10": 0.65, "HSE06-D3(BJ)": 0.52, "rev-vdW-DF2": 0.62, "RPBE": 1.2, "ωB97M-V": 0.58}, {"member": "OCH₃", "note": "[surface] + CH₃OH → [Hf with 1 OCH₃] + HF. It starts from a rebuilt surface, 0.21 eV below the prepared one in r²SCAN+rVV10, in which the Hf atom has 5 F and 1 O as neighbours. An O and an F beside that atom have traded sites. The whole face can rebuild to a lower form. Its own record lists a doubt.", "r²SCAN+rVV10": 0.04, "HSE06-D3(BJ)": -0.03, "rev-vdW-DF2": 0.01, "RPBE": 0.28, "ωB97M-V": -0.01}, {"member": "acac", "note": "[surface] + Hacac → [Hf with 1 acac] + HF. It starts from a rebuilt surface, 0.21 eV below the prepared one in r²SCAN+rVV10, in which the Hf atom has 5 F and 1 O as neighbours. An O and an F beside that atom have traded sites. With 1 acac, 1 of the surface's own F has gone to a new site, and that state's energy includes this, on which the methods can differ much. acac is acetylacetonate. The whole face can rebuild to a lower form. Its own record lists a doubt.", "r²SCAN+rVV10": -0.43, "HSE06-D3(BJ)": -0.4, "rev-vdW-DF2": -0.13, "ωB97M-V": -0.55}, {"member": "hfac", "note": "[surface] + Hhfac → [Hf with 1 hfac] + HF. It starts from a rebuilt surface, 0.21 eV below the prepared one in r²SCAN+rVV10, in which the Hf atom has 5 F and 1 O as neighbours. An O and an F beside that atom have traded sites. With 1 hfac, 1 of the surface's own O has changed site. That state's energy includes this, on which the methods can differ much. hfac is hexafluoroacetylacetonate. The whole face can rebuild to a lower form. Its own record lists a doubt.", "r²SCAN+rVV10": -0.35, "HSE06-D3(BJ)": -0.19, "rev-vdW-DF2": 0.02, "RPBE": 1.34, "ωB97M-V": -0.5}]}, {"quantity": "the energy for the atom to leave with its ligands, in eV", "methods_and_checks": ["A model of a step in thermal atomic layer etching. Materials and reagents are varied systematically, so this pair needn't be a known or workable etch. Each value is the energy of its equation's right side less the left, so a large positive one is a very unfavourable step. What isn't in square brackets is a gas. Each gas is the one written molecule, though some would condense or form dimers, as those of Al and Ga do strongly. Plane-wave PAW DFT, with no zero-point terms. Learned potentials proposed the structures, r²SCAN+rVV10 converged them, and any other method is a single point on those. RPBE has no dispersion term, so can put a state that dispersion binds, as it does a large adsorbed molecule, far too high. This sort missed our check against the temperatures at which chlorosilanes and TiCl₄ begin to etch fluoride powders, which tests only an order. Over 17 cases, the energy of an atom's whole removal from one flat face in r²SCAN+rVV10 put 28 of 38 like pairs (74%) in the measured order, where the mark was 75% and chance gives 50%. Those cases rest on seven slabs, and no other ligand or sort of surface was tested. With two or more ligands on the atom, one search alone can miss a far lower form. "], "members": [{"member": "Br", "note": "[Hf with 1 Br] → [vacancy] + HfF₃Br. It starts from a rebuilt surface, 0.21 eV below the prepared one in r²SCAN+rVV10, in which the Hf atom has 5 F and 1 O as neighbours. An O and an F beside that atom have traded sites. Around the vacancy, 1 of the surface's own O has changed site. That state's energy includes this, on which the methods can differ much. The whole face can rebuild to a lower form. Its own record lists a doubt.", "r²SCAN+rVV10": 4.53, "HSE06-D3(BJ)": 4.43, "rev-vdW-DF2": 3.69, "RPBE": 1.92, "ωB97M-V": 4.69}, {"member": "CH₃", "note": "[Hf with 1 CH₃] → [vacancy] + HfF₃(CH₃). It starts from a rebuilt surface, 0.21 eV below the prepared one in r²SCAN+rVV10, in which the Hf atom has 5 F and 1 O as neighbours. An O and an F beside that atom have traded sites. Around the vacancy, 1 of the surface's own O has changed site. That state's energy includes this, on which the methods can differ much. The whole face can rebuild to a lower form. Its own record lists a doubt.", "r²SCAN+rVV10": 4.42, "HSE06-D3(BJ)": 4.17, "rev-vdW-DF2": 3.51, "RPBE": 1.81, "ωB97M-V": 4.57}, {"member": "Cl", "note": "[Hf with 1 Cl] → [vacancy] + HfF₃Cl. It starts from a rebuilt surface, 0.21 eV below the prepared one in r²SCAN+rVV10, in which the Hf atom has 5 F and 1 O as neighbours. An O and an F beside that atom have traded sites. Around the vacancy, 1 of the surface's own O has changed site. That state's energy includes this, on which the methods can differ much. The whole face can rebuild to a lower form. Its own record lists a doubt.", "r²SCAN+rVV10": 4.51, "HSE06-D3(BJ)": 4.35, "rev-vdW-DF2": 3.66, "RPBE": 1.91, "ωB97M-V": 4.66}, {"member": "C₂H₅", "note": "[Hf with 1 C₂H₅] → [vacancy] + HfF₃(C₂H₅). It starts from a rebuilt surface, 0.21 eV below the prepared one in r²SCAN+rVV10, in which the Hf atom has 5 F and 1 O as neighbours. An O and an F beside that atom have traded sites. Around the vacancy, 1 of the surface's own O has changed site. That state's energy includes this, on which the methods can differ much. The whole face can rebuild to a lower form. Its own record lists a doubt.", "r²SCAN+rVV10": 4.47, "HSE06-D3(BJ)": 4.24, "rev-vdW-DF2": 3.56, "RPBE": 1.8, "ωB97M-V": 4.62}, {"member": "H", "note": "[Hf with 1 H] → [vacancy] + HfHF₃. It starts from a rebuilt surface, 0.21 eV below the prepared one in r²SCAN+rVV10, in which the Hf atom has 5 F and 1 O as neighbours. An O and an F beside that atom have traded sites. With 1 H, 1 H lies under the surface, and no way there was calculated. So that state's energy isn't that of binding on top. Around the vacancy, 1 of the surface's own O has changed site. That state's energy includes this, on which the methods can differ much. The whole face can rebuild to a lower form. Its own record lists a doubt.", "r²SCAN+rVV10": 4.46, "HSE06-D3(BJ)": 4.32, "rev-vdW-DF2": 3.67, "RPBE": 2.23, "ωB97M-V": 4.54}, {"member": "HCOO", "note": "[Hf with 1 HCOO] → [vacancy] + HfF₃(HCOO). It starts from a rebuilt surface, 0.21 eV below the prepared one in r²SCAN+rVV10, in which the Hf atom has 5 F and 1 O as neighbours. An O and an F beside that atom have traded sites. With 1 HCOO, 1 of the surface's own O has changed site. That state's energy includes this, on which the methods can differ much. Around the vacancy, 1 of the surface's own O has changed site. That state's energy includes this, on which the methods can differ much. The whole face can rebuild to a lower form. Its own record lists a doubt.", "r²SCAN+rVV10": 4.91, "HSE06-D3(BJ)": 4.54, "rev-vdW-DF2": 3.86, "ωB97M-V": 5.17}, {"member": "I", "note": "[Hf with 1 I] → [vacancy] + HfF₃I. It starts from a rebuilt surface, 0.21 eV below the prepared one in r²SCAN+rVV10, in which the Hf atom has 5 F and 1 O as neighbours. An O and an F beside that atom have traded sites. Around the vacancy, 1 of the surface's own O has changed site. That state's energy includes this, on which the methods can differ much. The whole face can rebuild to a lower form. Its own record lists a doubt.", "r²SCAN+rVV10": 4.54, "HSE06-D3(BJ)": 4.52, "rev-vdW-DF2": 3.71, "RPBE": 1.93, "ωB97M-V": 4.72}, {"member": "Me₂amd", "note": "[Hf with 1 Me₂amd] → [vacancy] + HfF₃(Me₂amd). It starts from a rebuilt surface, 0.21 eV below the prepared one in r²SCAN+rVV10, in which the Hf atom has 5 F and 1 O as neighbours. An O and an F beside that atom have traded sites. Around the vacancy, 1 of the surface's own O has changed site. That state's energy includes this, on which the methods can differ much. The whole face can rebuild to a lower form. Its own record lists a doubt.", "r²SCAN+rVV10": 4.81, "HSE06-D3(BJ)": 4.58, "rev-vdW-DF2": 3.86, "RPBE": 1.43, "ωB97M-V": 5.0}, {"member": "NMe₂", "note": "[Hf with 1 NMe₂] → [vacancy] + HfF₃(NMe₂). It starts from a rebuilt surface, 0.21 eV below the prepared one in r²SCAN+rVV10, in which the Hf atom has 5 F and 1 O as neighbours. An O and an F beside that atom have traded sites. Around the vacancy, 1 of the surface's own O has changed site. That state's energy includes this, on which the methods can differ much. The whole face can rebuild to a lower form. Its own record lists a doubt.", "r²SCAN+rVV10": 4.98, "HSE06-D3(BJ)": 4.79, "rev-vdW-DF2": 4.06, "RPBE": 1.94, "ωB97M-V": 5.18}, {"member": "OCH₃", "note": "[Hf with 1 OCH₃] → [vacancy] + HfF₃(OCH₃). It starts from a rebuilt surface, 0.21 eV below the prepared one in r²SCAN+rVV10, in which the Hf atom has 5 F and 1 O as neighbours. An O and an F beside that atom have traded sites. Around the vacancy, 1 of the surface's own O has changed site. That state's energy includes this, on which the methods can differ much. The whole face can rebuild to a lower form. Its own record lists a doubt.", "r²SCAN+rVV10": 4.85, "HSE06-D3(BJ)": 4.61, "rev-vdW-DF2": 3.96, "RPBE": 2.11, "ωB97M-V": 5.0}, {"member": "acac", "note": "[Hf with 1 acac] → [vacancy] + HfF₃(acac). It starts from a rebuilt surface, 0.21 eV below the prepared one in r²SCAN+rVV10, in which the Hf atom has 5 F and 1 O as neighbours. An O and an F beside that atom have traded sites. With 1 acac, 1 of the surface's own F has gone to a new site, and that state's energy includes this, on which the methods can differ much. Around the vacancy, 1 of the surface's own O has changed site. That state's energy includes this, on which the methods can differ much. The whole face can rebuild to a lower form. Its own record lists a doubt.", "r²SCAN+rVV10": 4.66, "HSE06-D3(BJ)": 4.37, "rev-vdW-DF2": 3.59, "ωB97M-V": 4.83}, {"member": "hfac", "note": "[Hf with 1 hfac] → [vacancy] + HfF₃(hfac). It starts from a rebuilt surface, 0.21 eV below the prepared one in r²SCAN+rVV10, in which the Hf atom has 5 F and 1 O as neighbours. An O and an F beside that atom have traded sites. With 1 hfac, 1 of the surface's own O has changed site. That state's energy includes this, on which the methods can differ much. Around the vacancy, 1 of the surface's own O has changed site. That state's energy includes this, on which the methods can differ much. The whole face can rebuild to a lower form. Its own record lists a doubt.", "r²SCAN+rVV10": 4.74, "HSE06-D3(BJ)": 4.34, "rev-vdW-DF2": 3.6, "RPBE": 0.83, "ωB97M-V": 4.99}]}, {"quantity": "the energy of the whole removal from this site, in eV", "methods_and_checks": ["A model of a step in thermal atomic layer etching. Materials and reagents are varied systematically, so this pair needn't be a known or workable etch. Each value is the energy of its equation's right side less the left, so a large positive one is a very unfavourable step. What isn't in square brackets is a gas. Each gas is the one written molecule, though some would condense or form dimers, as those of Al and Ga do strongly. Plane-wave PAW DFT, with no zero-point terms. Learned potentials proposed the structures, r²SCAN+rVV10 converged them, and any other method is a single point on those. RPBE has no dispersion term, so can put a state that dispersion binds, as it does a large adsorbed molecule, far too high. This sort missed our check against the temperatures at which chlorosilanes and TiCl₄ begin to etch fluoride powders, which tests only an order. Over 17 cases, the energy of an atom's whole removal from one flat face in r²SCAN+rVV10 put 28 of 38 like pairs (74%) in the measured order, where the mark was 75% and chance gives 50%. Those cases rest on seven slabs, and no other ligand or sort of surface was tested. With two or more ligands on the atom, one search alone can miss a far lower form. "], "members": [{"member": "Br", "note": "[surface] + HBr → [vacancy] + HfF₃Br + HF. It starts from a rebuilt surface, 0.21 eV below the prepared one in r²SCAN+rVV10, in which the Hf atom has 5 F and 1 O as neighbours. An O and an F beside that atom have traded sites. Around the vacancy, 1 of the surface's own O has changed site. That state's energy includes this, on which the methods can differ much. The whole face can rebuild to a lower form. Its own record lists a doubt.", "r²SCAN+rVV10": 4.7, "HSE06-D3(BJ)": 4.37, "rev-vdW-DF2": 3.85, "RPBE": 2.18, "ωB97M-V": 4.84}, {"member": "CH₃", "note": "[surface] + CH₄ → [vacancy] + HfF₃(CH₃) + HF. It starts from a rebuilt surface, 0.21 eV below the prepared one in r²SCAN+rVV10, in which the Hf atom has 5 F and 1 O as neighbours. An O and an F beside that atom have traded sites. Around the vacancy, 1 of the surface's own O has changed site. That state's energy includes this, on which the methods can differ much. The whole face can rebuild to a lower form. Its own record lists a doubt.", "r²SCAN+rVV10": 6.81, "HSE06-D3(BJ)": 6.42, "rev-vdW-DF2": 5.84, "RPBE": 4.17, "ωB97M-V": 6.87}, {"member": "Cl", "note": "[surface] + HCl → [vacancy] + HfF₃Cl + HF. It starts from a rebuilt surface, 0.21 eV below the prepared one in r²SCAN+rVV10, in which the Hf atom has 5 F and 1 O as neighbours. An O and an F beside that atom have traded sites. Around the vacancy, 1 of the surface's own O has changed site. That state's energy includes this, on which the methods can differ much. The whole face can rebuild to a lower form. Its own record lists a doubt.", "r²SCAN+rVV10": 4.71, "HSE06-D3(BJ)": 4.39, "rev-vdW-DF2": 3.84, "RPBE": 2.18, "ωB97M-V": 4.84}, {"member": "C₂H₅", "note": "[surface] + C₂H₆ → [vacancy] + HfF₃(C₂H₅) + HF. It starts from a rebuilt surface, 0.21 eV below the prepared one in r²SCAN+rVV10, in which the Hf atom has 5 F and 1 O as neighbours. An O and an F beside that atom have traded sites. Around the vacancy, 1 of the surface's own O has changed site. That state's energy includes this, on which the methods can differ much. The whole face can rebuild to a lower form. Its own record lists a doubt.", "r²SCAN+rVV10": 6.88, "HSE06-D3(BJ)": 6.5, "rev-vdW-DF2": 5.9, "RPBE": 4.28, "ωB97M-V": 6.96}, {"member": "H", "note": "[surface] + H₂ → [vacancy] + HfHF₃ + HF. It starts from a rebuilt surface, 0.21 eV below the prepared one in r²SCAN+rVV10, in which the Hf atom has 5 F and 1 O as neighbours. An O and an F beside that atom have traded sites. Around the vacancy, 1 of the surface's own O has changed site. That state's energy includes this, on which the methods can differ much. The whole face can rebuild to a lower form. Its own record lists a doubt.", "r²SCAN+rVV10": 6.69, "HSE06-D3(BJ)": 6.22, "rev-vdW-DF2": 5.71, "RPBE": 3.96, "ωB97M-V": 6.66}, {"member": "HCOO", "note": "[surface] + HCOOH → [vacancy] + HfF₃(HCOO) + HF. It starts from a rebuilt surface, 0.21 eV below the prepared one in r²SCAN+rVV10, in which the Hf atom has 5 F and 1 O as neighbours. An O and an F beside that atom have traded sites. Around the vacancy, 1 of the surface's own O has changed site. That state's energy includes this, on which the methods can differ much. The whole face can rebuild to a lower form. Its own record lists a doubt.", "r²SCAN+rVV10": 4.71, "HSE06-D3(BJ)": 4.47, "rev-vdW-DF2": 3.89, "RPBE": 2.38, "ωB97M-V": 4.82}, {"member": "I", "note": "[surface] + HI → [vacancy] + HfF₃I + HF. It starts from a rebuilt surface, 0.21 eV below the prepared one in r²SCAN+rVV10, in which the Hf atom has 5 F and 1 O as neighbours. An O and an F beside that atom have traded sites. Around the vacancy, 1 of the surface's own O has changed site. That state's energy includes this, on which the methods can differ much. The whole face can rebuild to a lower form. Its own record lists a doubt.", "r²SCAN+rVV10": 4.84, "HSE06-D3(BJ)": 4.49, "rev-vdW-DF2": 3.99, "RPBE": 2.32, "ωB97M-V": 4.98}, {"member": "Me₂amd", "note": "[surface] + H(Me₂amd) → [vacancy] + HfF₃(Me₂amd) + HF. It starts from a rebuilt surface, 0.21 eV below the prepared one in r²SCAN+rVV10, in which the Hf atom has 5 F and 1 O as neighbours. An O and an F beside that atom have traded sites. Around the vacancy, 1 of the surface's own O has changed site. That state's energy includes this, on which the methods can differ much. The whole face can rebuild to a lower form. Its own record lists a doubt.", "r²SCAN+rVV10": 4.72, "HSE06-D3(BJ)": 4.4, "rev-vdW-DF2": 3.87, "RPBE": 2.43, "ωB97M-V": 4.81}, {"member": "NMe₂", "note": "[surface] + HNMe₂ → [vacancy] + HfF₃(NMe₂) + HF. It starts from a rebuilt surface, 0.21 eV below the prepared one in r²SCAN+rVV10, in which the Hf atom has 5 F and 1 O as neighbours. An O and an F beside that atom have traded sites. Around the vacancy, 1 of the surface's own O has changed site. That state's energy includes this, on which the methods can differ much. The whole face can rebuild to a lower form. Its own record lists a doubt.", "r²SCAN+rVV10": 5.63, "HSE06-D3(BJ)": 5.31, "rev-vdW-DF2": 4.69, "RPBE": 3.14, "ωB97M-V": 5.76}, {"member": "OCH₃", "note": "[surface] + CH₃OH → [vacancy] + HfF₃(OCH₃) + HF. It starts from a rebuilt surface, 0.21 eV below the prepared one in r²SCAN+rVV10, in which the Hf atom has 5 F and 1 O as neighbours. An O and an F beside that atom have traded sites. Around the vacancy, 1 of the surface's own O has changed site. That state's energy includes this, on which the methods can differ much. The whole face can rebuild to a lower form. Its own record lists a doubt.", "r²SCAN+rVV10": 4.89, "HSE06-D3(BJ)": 4.58, "rev-vdW-DF2": 3.97, "RPBE": 2.39, "ωB97M-V": 4.99}, {"member": "acac", "note": "[surface] + Hacac → [vacancy] + HfF₃(acac) + HF. It starts from a rebuilt surface, 0.21 eV below the prepared one in r²SCAN+rVV10, in which the Hf atom has 5 F and 1 O as neighbours. An O and an F beside that atom have traded sites. Around the vacancy, 1 of the surface's own O has changed site. That state's energy includes this, on which the methods can differ much. The whole face can rebuild to a lower form. Its own record lists a doubt.", "r²SCAN+rVV10": 4.23, "HSE06-D3(BJ)": 3.97, "rev-vdW-DF2": 3.46, "RPBE": 2.02, "ωB97M-V": 4.28}, {"member": "hfac", "note": "[surface] + Hhfac → [vacancy] + HfF₃(hfac) + HF. It starts from a rebuilt surface, 0.21 eV below the prepared one in r²SCAN+rVV10, in which the Hf atom has 5 F and 1 O as neighbours. An O and an F beside that atom have traded sites. Around the vacancy, 1 of the surface's own O has changed site. That state's energy includes this, on which the methods can differ much. The whole face can rebuild to a lower form. Its own record lists a doubt.", "r²SCAN+rVV10": 4.4, "HSE06-D3(BJ)": 4.15, "rev-vdW-DF2": 3.62, "RPBE": 2.17, "ωB97M-V": 4.49}], "agreement": {"margin": 0.03, "all methods but RPBE": {"on_each_member's_sign": {"agree": 12, "disagree": 0}, "on_each_pair's_order": {"agree": 58, "disagree": 0, "too_close_to_tell": 8}}, "all methods": {"on_each_member's_sign": {"agree": 12, "disagree": 0}, "on_each_pair's_order": {"agree": 53, "disagree": 4, "too_close_to_tell": 9}}, "HSE06-D3(BJ) against r²SCAN+rVV10": {"on_each_member's_sign": {"agree": 12, "disagree": 0}, "on_each_pair's_order": {"agree": 59, "disagree": 0, "too_close_to_tell": 7}, "mean_difference": -0.328, "mean_absolute_difference_as_percent_of_the_mean_size": 6.2, "mean_absolute_difference_in_changes_between_members_as_percent_of_their_mean_size": 6.9}, "rev-vdW-DF2 against r²SCAN+rVV10": {"on_each_member's_sign": {"agree": 12, "disagree": 0}, "on_each_pair's_order": {"agree": 59, "disagree": 0, "too_close_to_tell": 7}, "mean_difference": -0.882, "mean_absolute_difference_as_percent_of_the_mean_size": 16.7, "mean_absolute_difference_in_changes_between_members_as_percent_of_their_mean_size": 8.3}, "ωB97M-V against r²SCAN+rVV10": {"on_each_member's_sign": {"agree": 12, "disagree": 0}, "on_each_pair's_order": {"agree": 59, "disagree": 0, "too_close_to_tell": 7}, "mean_difference": 0.0908, "mean_absolute_difference_as_percent_of_the_mean_size": 1.8, "mean_absolute_difference_in_changes_between_members_as_percent_of_their_mean_size": 5.0}, "RPBE against r²SCAN+rVV10": {"on_each_member's_sign": {"agree": 12, "disagree": 0}, "on_each_pair's_order": {"agree": 54, "disagree": 3, "too_close_to_tell": 9}, "mean_difference": -2.47, "mean_absolute_difference_as_percent_of_the_mean_size": 46.8, "mean_absolute_difference_in_changes_between_members_as_percent_of_their_mean_size": 18.1}}}]}